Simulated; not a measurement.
{"formula": "MgAg", "space_group": "Pm-3m", "property": "relaxed structure and ground state", "method": {"name": "r²SCANh", "program": "dft", "in_general": "The crystal is relaxed with density functional theory in a plane-wave PAW code, using r²SCANh, a hybrid of r²SCAN with a tenth of exact exchange, with spin. DFT starts from a learned potential's guess (PET-MAD or PET-OMat) where that lies near the starting structure, and from the starting structure too where the guess goes far. A few collinear magnetic orders are tried wherever a moment survives, and the relaxation keeps the starting symmetry unless such an order lowers it. All this is at 0 K, for perfectly ordered crystals, without zero-point energy, spin–orbit coupling, a Hubbard U or long-range dispersion forces. Here r²SCAN relaxes each crystal first and searches its magnetic orders. r²SCANh then relaxes it again on a coarser k-mesh, and its energy is corrected to the usual mesh by the change that r²SCAN shows between the two. That leaves an error of about 2 meV per atom in an insulator, and up to 20 in a metal. Where both functionals give a crystal no moments and a gap of over 0.15 eV, and r²SCAN shows that the coarser mesh displaces its structure, that is corrected in the same way."}, "notes": ["r²SCANh began from r²SCAN's result, and ran on a coarser k-mesh. Its energy is corrected to the usual mesh by the change that r²SCAN shows between the two, which in a metal leaves it uncertain by 5 to 20 meV per atom."], "structure": {"cell": {"a": 3.304}, "sites": [["Mg", "1a", 0, 0, 0], ["Ag", "1b", 0.5, 0.5, 0.5]], "relaxed_in": "r²SCANh", "starting_structure": "a measured one from the Crystallography Open Database", "before_relaxation": {"space_group": "Pm-3m", "cell": {"a": 3.311}, "sites": [["Mg", "1a", 0, 0, 0], ["Ag", "1b", 0.5, 0.5, 0.5]]}}, "values": {"volume_Å3_per_atom": 18.03, "density_g_per_cm3": 6.09, "formation_energy_eV_per_atom": -0.214, "band_gap_eV": 0.0, "magnetic_order": "none"}, "measured": ["Measured at an unlisted temperature: a = 3.311 Å (Matsuo et al., Scripta Metallurgica, 1978; COD 1509456). The relaxed volume is 0.6% smaller."], "notes_on_the_results": {"notes": ["Relaxed MgAg: space group Pm-3m, 2 atoms in the primitive cell, 18.03 Å³ per atom, 6.09 g/cm³", "Neighbours: Mg has 8 Ag at 2.86 Å and 6 Mg at 3.30 Å. Ag has 8 Mg at 2.86 Å and 6 Ag at 3.30 Å.", "Formation energy: −0.214 eV per atom, from hcp Mg (space group P6_3/mmc) and fcc Ag (space group Fm-3m).", "Magnetism: no moments. No lower state with moments came from a search in r²SCAN.", "r²SCAN had relaxed the crystal to 18.03 Å³ per atom.", "Band gap (r²SCANh): none, so it is a metal."]}, "run_times": {"this_calculation": ["The learned potential PET-MAD, first guess at the structure, which DFT may not use (2 atoms): 14 s on 4 vCPUs (Intel Xeon).", "r²SCAN single point, 6 runs (2 atoms): from 1 s (1,458 k-points, light settings) to 5 s (256 k-points, spin-polarised) on 4 vCPUs, summing to 18 s.", "r²SCAN relaxation, 2 runs (2 atoms, 4 steps): 6 s (2,916 k-points) and 8 s (5,488 k-points) on 4 vCPUs (AMD EPYC).", "r²SCANh relaxation (2 atoms, 1,372 k-points, 2 steps): 24 s on 16 vCPUs (AMD EPYC).", "Together these used 9.5 vCPU-minutes."]}}